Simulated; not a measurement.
{"formula": "Ba4Se3Cl", "space_group": "I4/mmm", "property": "relaxed structure and formation energy", "method": {"name": "r²SCAN+rVV10", "program": "dft"}, "notes": ["A learned potential took the relaxation's first steps, and DFT finished it. No distortion of lower symmetry was looked for, except any that an order of spins or orbitals brings, so the crystal may be unstable against one.", "The hull is built from a list of measured and predicted phases of these elements, in the same method. Most of those were relaxed by a learned potential and then loosely by DFT, which in a few left the potential's cell as it was.", "The states at the Fermi level are averaged over about 0.1 eV.", "A label such as Ba1 counts that element's sites, in the structure's order.", "The formation energy is relative to bcc Ba, trigonal Se and Cl₂ molecules.", "Our list of phases has no other structure of this formula, so none was compared."], "values": {"formation_energy_eV_per_atom": -2.367, "energy_above_hull_meV_per_atom": 7, "cohesive_energy_eV_per_atom": 4.66, "band_gap_eV": 0.0, "states_at_fermi_level_per_eV_per_atom": 0.27, "unenhanced_sommerfeld_coefficient_mJ_per_K2_per_mol_of_atoms": 0.65, "density_g_per_cm3": 4.91, "volume_Å3_per_atom": 34.74, "magnetic_order": "none", "dimensions_of_bonding": 3, "is_polar": false, "nearest_neighbours_Å": {"Ba–Se": 3.22, "Ba–Cl": 3.26}, "neighbours": {"Ba1": "4 Se at 3.26 Å and 2 Cl at 3.26 Å [BaSe₄Cl₂ octahedron]", "Ba2": "5 Se (1 at 3.22 and 4 at 3.26 Å) and 1 Cl at 3.31 Å [BaSe₅Cl octahedron]", "Se1": "6 Ba (2 at 3.22 and 4 at 3.26 Å)", "Se2": "6 Ba at 3.26 Å", "Cl": "6 Ba (4 at 3.26 and 2 at 3.31 Å)"}, "lowest_mixture_of_other_formulas": [{"formula": "Ba6Se5Cl", "space_group": "C2/m", "share_of_atoms": 0.9, "formation_energy_eV_per_atom": -2.385, "structure_is_from": "Alexandria"}, {"formula": "BaCl2", "space_group": "Pnma", "share_of_atoms": 0.075, "formation_energy_eV_per_atom": -3.03, "structure_is_from": "the Materials Project"}, {"formula": "Ba", "share_of_atoms": 0.025}], "energy_above_that_mixture_meV_per_atom": 7}, "structure": {"cell": {"a": 6.525, "c": 13.056}, "sites": [["Ba", "4c", 0, 0.5, 0], ["Ba", "4e", 0, 0, 0.2467], ["Se", "2a", 0, 0, 0], ["Se", "4d", 0, 0.5, 0.25], ["Cl", "2b", 0, 0, 0.5]], "relaxed_in": "r²SCAN+rVV10", "before_relaxation": {"source": "a calculated one from the Alexandria database", "space_group": "I4/mmm", "cell": {"a": 6.613, "c": 13.223}, "sites": [["Ba", "4c", 0, 0.5, 0], ["Ba", "4e", 0, 0, 0.245], ["Se", "2a", 0, 0, 0], ["Se", "4d", 0, 0.5, 0.25], ["Cl", "2b", 0, 0, 0.5]]}}, "notes_on_the_results": {"notes": ["Through its 4 Se and 2 Cl, Ba1 shares edges with 12 Ba, and corners with 6 Ba (Ba–Se/Cl–Ba 180°). Through its 5 Se and 1 Cl, Ba2 shares edges with 12 Ba, and corners with 6 Ba (Ba–Se/Cl–Ba 178 to 180°).", "The relaxed crystal is itself among the listed phases, one from Alexandria.", "No moments survive from a start with parallel spins."], "on_the_method": {"known_error": "On compounds with a large volume per atom in our tests, it missed measured formation enthalpies by 0.06 eV per atom and volumes by 1.7% on average. Its competing phases and elements may have used any of our builds. Put on one zero, their energies agreed within 0.13 meV per atom in nine of ten, but about one magnetic run in fifty ended in another state."}}, "run_times": {"relaxation_and_ground_state": ["The learned potential PET-MAD, first guess at the structure, which DFT may not use (8 atoms): 18 s on 4 vCPUs (AMD EPYC).", "r²SCAN+rVV10 single point, 4 runs (8 atoms): from 7 s (147 k-points, light settings) to 22 s (392 k-points) on 4 vCPUs (Intel Xeon), summing to 61 s.", "r²SCAN+rVV10 relaxation (8 atoms, 147 k-points, 5 steps): 14 s on 16 vCPUs (Intel Xeon).", "r²SCAN+rVV10 single point with band energies (8 atoms, 144 k-points, bands at 90 k-points): 9 s on 16 vCPUs (Intel Xeon).", "Together these used 11 vCPU-minutes."]}}